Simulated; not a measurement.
{"formula": "CsHgRuCl6", "space_group": "P312", "property": "magnetic ordering temperature, exchange couplings and magnons", "method": {"name": "r²SCAN+rVV10 fit to collinear orders' energies, with a classical Monte Carlo", "program": "The DFT code and UppASD 6.0.2", "known_error": "On insulators in our tests, it came within a quarter of the measured ordering temperature for 8 of 17, and was mostly too high."}, "notes": ["These values belong to the calculated collinear order, which may well not be the real one, and another order would have others.", "The couplings are from the energies of collinear orders, with the relaxed crystal held. 10 runs were made, in cells of up to 36 atoms. The k-meshes have 18 to 48 points.", "The model leaves out anisotropy, which can hold a collinear order against a small gain.", "The Curie–Weiss temperature is much rougher than an ordering temperature, and can have the wrong sign where couplings compete.", "A coupling's neighbours are the number of such pairs that an atom of its first site has, on average.", "With the same couplings, quantum spins S would have mean-field and Curie–Weiss temperatures (S + 1)/S times as large as these classical ones.", "The values leave out spin–orbit coupling.", "The remaining notes are on the crystal's structure and ground state.", "Without a U, the gap in r²SCAN+rVV10 of a compound with moments on an open d shell can be several times too narrow.", "With spin–orbit coupling a gap in r²SCAN+rVV10 is usually too narrow, so it needn't be nearer the real one than the gap without.", "The magnetic orders were compared without spin–orbit coupling, which is strong on Ru, and can change which is lowest.", "r²SCAN+rVV10 can choose the wrong magnetic order, or give one to a crystal that really has none."], "caution": "Some of these results are doubtful; see the notes after them.", "values": {"neel_temperature_K": null, "mean_field_temperature_K": null, "curie_weiss_temperature_K": -3.5, "model_keeps_the_order": false, "magnon_bandwidth_meV": null, "mean_spins_with_what_they_induce_μB": {"Ru": 1.0}, "chief_couplings": [{"pair": "Ru–Ru", "distance_Å": 6.62, "neighbours": 6, "spins": "67% opposed", "J_meV": -0.14}, {"pair": "Ru–Ru", "distance_Å": 7.58, "neighbours": 2, "spins": "opposed", "J_meV": -0.03}]}, "structure": {"cell": {"a": 6.618, "c": 7.58}, "sites": [["Cs", "1a", 0, 0, 0], ["Hg", "1d", "1/3", "2/3", 0.5], ["Ru", "1f", "2/3", "1/3", 0.5], ["Cl", "6l", 0.3769, 0.0379, 0.3221]], "relaxed_in": "r²SCAN+rVV10", "starting_structure": "a calculated one from the Alexandria database"}, "ground_state": {"method": "r²SCAN+rVV10", "program": "dft", "energy_above_hull_meV_per_atom": 62, "magnetic_order": "antiferromagnetic", "kind_of_order_is_decided_in_this_method": false}, "notes_on_the_results": {"notes": ["They are fitted to E = −Σ J e·e over pairs of unit vectors, so a positive J favours parallel spins. There are 2 couplings, out to 7.6 Å, which take in those of longer bonds. The fit misses the energies by 0.03 meV per spin, where those energies span 0.64 meV per spin. So large a misfit could hide weak couplings that matter, so the results are rough.", "All of one atom's couplings add up to: Ru +0.35 meV. In such a sum each counts as positive where it favours this order. In the model, parallel spins lie 0.63 meV per spin above this order, with the structure held.", "Cooled in UppASD, the model ends in a spiral or canted state, 0.07 meV per spin below this order. That gain is 28.6% of the cooled state's energy. In that state the Ru–Ru pairs at 6.62 Å that are parallel in this order have a mean cosine of −0.50, and the Ru–Ru pairs at 6.62 Å that are opposed in this order have a mean cosine of −0.50.", "In a classical Monte Carlo (UppASD) the cooled state orders at 0.95 K, against 1.9 K in mean field. Since that state isn't the collinear order that was calculated, neither of its temperatures is given as a value.", "The remaining notes are on the crystal's structure and ground state.", "The magnetic order is undecided, since the lowest states are too close to rank with confidence.", "The gap depends on the order: in r²SCAN+rVV10 and on the same k-points, another state, with a net moment of 1.0 μB per formula unit, has a gap that is 0.34 eV narrower."]}, "run_times": {"this_property": ["r²SCAN+rVV10 single point, 10 runs (spin-polarised): from 12 s (18 atoms, 36 k-points) to 77 s (36 atoms, 20 k-points) on 16 vCPUs, summing to 5.2 min.", "UppASD, classical Heisenberg Monte Carlo temperature scan with the model's ground state (2 spins and 8 couplings per cell, supercells of some thousands of spins): 26 s on 16 vCPUs (AMD EPYC).", "Together these used 90 vCPU-minutes."]}}